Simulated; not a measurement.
{"formula": "Na2Pb2(CO3)3", "space_group": "Amm2", "property": "refractive index and optical absorption", "method": {"name": "r²SCAN by independent particles, moved to HSE06's gap, without excitons, local fields, phonons or spin–orbit coupling", "program": "dft", "known_error": "In our tests on 54 crystals with direct gaps over 1.2 eV, it missed the refractive index measured below the gap by 3% on average, while Abbe numbers were about a quarter too high, and absorption near the edge was often only half the measured."}, "notes": ["If p, d or f levels of Pb form a band edge, spin–orbit coupling mixes them, which can brighten a weak or forbidden transition, though not one that parity forbids, and can shrink the spread between polarisations.", "The onsets share the error of HSE06's gap. In our tests on 56 compounds of Tl, Pb or Bi, HSE06 without spin–orbit coupling missed the measured gap by 0.5 eV on average, and was usually too wide.", "Coordinates of k are in the reciprocal axes of the conventional cell.", "The remaining notes are on the crystal's structure and ground state.", "The gap in r²SCAN is typically 20 to 30% too narrow, by our tests.", "With spin–orbit coupling a gap in r²SCAN is usually too narrow, so it needn't be nearer the real one than the gap without."], "caution": "Some of these results are doubtful; see the notes after them.", "values": {"refractive_index_at_long_wavelengths": 1.76, "electronic_permittivity": 3.11, "refractive_index_at_589_nm": 1.8, "refractive_index_at_589_nm_by_polarisation": {"along a": 1.84, "along b": 1.82, "along c": 1.74}, "birefringence_at_long_wavelengths": 0.087, "birefringence_at_589_nm": 0.098, "abbe_number": 33, "onset_of_direct_absorption_at_1_per_μm_eV": 5.39, "onset_above_band_gap_eV": 0.53, "onset_of_direct_absorption_at_10_per_μm_eV": 5.62, "direct_absorption_at_589_nm_per_μm": 0, "efficiency_of_an_ideal_solar_cell_0.5_μm_thick_by_direct_absorption_percent": 0.0}, "structure": {"cell": {"a": 5.142, "b": 11.768, "c": 7.443}, "sites": [["Na", "2a", 0, 0, 0], ["Na", "2b", 0.5, 0, 0.3006], ["Pb", "4d", 0, 0.216, 0.4147], ["C", "2a", 0, 0, 0.6163], ["C", "4e", 0.5, 0.1917, 0.0697], ["O", "2a", 0, 0, 0.4401], ["O", "4d", 0, 0.0949, 0.6997], ["O", "4e", 0.5, 0.2123, 0.487], ["O", "8f", 0.283, 0.143, 0.1106]], "relaxed_in": "r²SCAN", "starting_structure": "a guess, made by putting other elements into another crystal's structure, and relaxing or resizing it with learned potentials"}, "ground_state": {"method": "r²SCAN", "program": "dft", "energy_above_hull_meV_per_atom": 1, "magnetic_order": "none"}, "notes_on_the_results": {"notes": ["Every transition is moved up by 0.82 eV, which makes the least direct gap 5.38 eV, as in HSE06. The band gap in HSE06 is 4.86 eV, and without phonons nothing is absorbed between the two.", "The transition across r²SCAN's least direct gap, at the zone-boundary point k = (0.5, 0, 0), is forbidden or nearly so: its Kane energy 2|p|²/m is under 0.01 eV. The first transition at that point whose mean Kane energy is 1 eV or more lies 0.07 eV higher.", "Some polarisation reaches 1 per μm at 5.38 eV, and at 6.06 eV all of them do, a spread of 0.68 eV. By axis, it is first reached at 5.38 eV along a, 5.59 eV along b and 6.06 eV along c.", "Up to 12 eV, the mean ε₂, smoothed by 0.1 eV, has peaks of 4.2 at 6.9 eV and 4.7 at 8.3 eV.", "Spin–orbit coupling, which is left out, narrows the least direct gap by 0.67 eV, and may move the onsets by as much."]}, "run_times": {"this_property": ["HSE06 single point with band energies (16 atoms, 36 k-points, bands at 6 k-points): 20 s on 16 vCPUs (AMD EPYC).", "r²SCAN single point with independent-particle optics (16 atoms, 72 k-points, 36-point k-mesh for the optics, 105 bands, k·p interpolation between the k-points): 56 s on 4 vCPUs (AMD EPYC).", "r²SCAN single point with independent-particle optics (16 atoms, 72 k-points, 1 k-point for the optics, 31 empty bands): 23 s on 4 vCPUs (AMD EPYC).", "Together these used 11 vCPU-minutes."]}}